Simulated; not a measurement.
{"formula": "CaMgSe2", "space_group": "R-3m", "property": "band gap", "method": {"name": "HSE06, without phonons or spin–orbit coupling, but for the values that name the coupling", "program": "dft", "known_error": "In our tests on 150 semiconductors to which it gave 1 to 4 eV, HSE06 missed the measured gap by 0.3 eV on average, and was up to about 1 eV too narrow in ionic ones."}, "notes": ["The change that spin–orbit coupling makes to the gap is from HSE06 made self-consistent with it.", "In our tests on 16 gaps under 4 eV, HSE06 with the coupling was 0.2 eV narrower than measured on average, and it can be 1 eV narrower in an ionic crystal.", "Coordinates of k are in the reciprocal axes of the conventional cell."], "structure": {"cell": {"a": 4.034, "c": 19.771}, "sites": [["Ca", "3a", 0, 0, 0], ["Mg", "3b", 0, 0, 0.5], ["Se", "6c", 0, 0, 0.2433]], "relaxed_in": "r²SCAN", "starting_structure": "a calculated one from the Alexandria database"}, "values": {"band_gap_eV": 3.36, "gap_type": "indirect", "valence_top_at": "Γ", "conduction_bottom_at": "zone-boundary point k = (0, 0.5, 1)", "least_direct_gap_eV": 3.61, "least_direct_gap_at": "Γ", "band_gap_with_spin_orbit_eV": 3.25, "least_direct_gap_with_spin_orbit_eV": 3.5}, "ground_state": {"method": "r²SCAN", "program": "dft", "energy_above_hull_meV_per_atom": 27, "band_gap_eV": 2.9, "magnetic_order": "none"}, "run_times": {"this_property": ["HSE06 single point with band energies (4 atoms, 108 k-points, bands at 1 k-point): 12 s on 16 vCPUs (AMD EPYC).", "r²SCAN+SOC single point with band energies (4 atoms, 64 k-points, with a search for the band edges over many further k-points): 7 s on 16 vCPUs (AMD EPYC).", "HSE06+SOC single point (4 atoms, 108 k-points): 23 s on 16 vCPUs (AMD EPYC).", "Together these used 11 vCPU-minutes."]}}